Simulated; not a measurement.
{"formula": "Y6TeO12", "space_group": "R-3", "property": "surface energy and band edges", "of": {"face": "(2 1 -3 4)", "termination": "Y2O3, with Y2TeO6 at 0.27 Å beneath it as cut"}, "method": {"name": "r²SCAN on a slab, with HSE06 for the band edges that are marked so", "program": "dft", "known_error": "In our tests on ten faces, ionisation energies were on average 0.4 eV off in HSE06 and 0.8 in r²SCAN, and up to 1.1 and 1.7 too low (MgO), and seven faces' affinities 0.3 and 0.4 eV off on average, and up to 0.9 and 1.2; the surface energy is untested."}, "notes": ["The band edges are the crystal's own, and leave out the face's states in the gap.", "The cut breaks 16.1 Y–O (2.19 to 2.66 Å) and 1.5 Te–O (1.95 Å) bonds per nm², for the two new faces together.", "The slab is bare and stoichiometric. A learned potential (PET-OMat) chose its cut and starting positions, from which r²SCAN relaxed it, with its middle held. A reconstruction may have been missed.", "The values leave out spin–orbit coupling.", "The remaining notes are on the crystal's structure and ground state.", "The gap in r²SCAN is typically 20 to 30% too narrow, by our tests."], "structure": {"cell": {"a": 9.784, "c": 9.333}, "sites": [["Y", "18f", 0.0415, 0.2532, 0.6441], ["Te", "3a", 0, 0, 0], ["O", "18f", 0.0318, 0.2241, 0.4011], ["O", "18f", 0.0408, 0.185, 0.8888]], "relaxed_in": "r²SCAN", "starting_structure": "a calculated one from the Materials Project", "slab": {"atoms": 171, "thickness_A": 17.0, "surface_cell": {"a": 6.45, "b": 21.3, "gamma": 95.2}}}, "values": {"surface_energy_J_per_m2": 1.42, "ionisation_energy_eV": 5.65, "electron_affinity_eV": 1.96, "ionisation_energy_hse06_eV": 6.36, "electron_affinity_hse06_eV": 1.61, "gap_at_face_eV": 1.38, "filled_surface_states_above_valence_top_eV": 1.11, "empty_surface_states_below_conduction_bottom_eV": 1.2, "tensile_surface_stress_averaged_over_directions_N_per_m": 0.6, "outer_atoms_move_out_from_slab_middle_A": {"Y": {"least": -0.33, "greatest": -0.2}, "O": {"least": -0.08, "greatest": 0.09}}}, "ground_state": {"method": "r²SCAN", "program": "dft", "energy_above_hull_meV_per_atom": 0, "magnetic_order": "none"}, "run_times": {"this_property": ["The learned potential PET-OMat, first guess at the structure, which DFT may not use (19 atoms): 9 s on 4 vCPUs (Intel Xeon).", "The learned potential PET-OMat, screening and relaxations of candidate slabs, 3 runs (at most 128 atoms): from 1.7 min (1 face) to 5.6 min (15 faces) on 16 vCPUs, summing to 9.2 min.", "r²SCAN relaxation in a fixed cell, 6 runs (cell with vacuum): from 27 s (76 atoms, 4 k-points, 5 steps) to 80 s (171 atoms, 3 k-points, 6 steps) on 16 vCPUs (AMD EPYC), summing to 4.2 min.", "r²SCAN single point, 9 runs (cell with vacuum): from 11 s (57 atoms, 4 k-points) to 77 s (171 atoms, 4 k-points) on 16 vCPUs (AMD EPYC), summing to 4.6 min.", "r²SCAN single point, 3 runs (19 atoms): from 16 s (52 k-points) to 18 s (72 k-points) on 4 vCPUs (AMD EPYC), summing to 51 s.", "r²SCAN single point with band energies, 3 runs (cell with vacuum): from 58 s (114 atoms, 9 k-points, bands at 6 k-points) to 3.4 min (171 atoms, 4 k-points, bands at 11 k-points) on 16 vCPUs (AMD EPYC), summing to 5.6 min.", "r²SCAN single point with band energies, 2 runs (19 atoms, bands at 1 k-point): 7 s (3×3×3 k-mesh) and 9 s (54 k-points) on 4 vCPUs (AMD EPYC).", "HSE06 single point with band energies (19 atoms, 3×3×3 k-mesh, bands at 1 k-point): 13 s on 16 vCPUs (AMD EPYC).", "HSE06 single point, 3 runs (cell with vacuum): from 56 s (57 atoms, 4 k-points) to 2.4 min (114 atoms, 2 k-points) on 16 vCPUs (AMD EPYC), summing to 4.6 min.", "Together these used 7.7 vCPU-hours.", "These runs were for 3 cuts of its faces together."]}}